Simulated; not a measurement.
{"formula": "Sm2Mn12P7", "space_group": "P-6", "property": "orbital make-up of the electronic states", "method": {"name": "r²SCAN, with Löwdin's projections of the states", "program": "our DFT code", "known_error": "In our tests on 61 crystals, our DFT code and VASP agreed within 0.05 eV on a centre and 1 point on a share nine times in ten, but another choice of orbitals often changes a share by 10 to 60% of itself, and typically moves a centre by 0.1 eV, or by 0.3 for an early metal's d and 0.7 for a metal's p."}, "notes": ["Our DFT code projects the states on free atoms' orbitals, made orthogonal by Löwdin's method, and our own script averages over energy, so counts and shares are approximate.", "A shell's centre is the mean energy of the middle 80% of its filled states, over all its element's atoms, and its marks are the means around their 10% and 90% points. Its count includes its share of the bonds, so a formally empty shell has one too.", "Energies are from the Fermi level, and states are counted down to −12 eV, or −17 for Sm 5d and P 3p. A shell may have gaps between its marks, so its centre is a mean and needn't be a level. Weight in a distant band can pull a mark far out, and the centre too.", "Densities of states are of both spins, and are converged to about 5%, except beside narrow peaks and in dips. Those at the Fermi level are averaged over about 0.1 eV, so beside a steep edge they take in its tail.", "The rest of the states lies in shells that aren't named, such as most elements' outer s, or in no orbital, as between the atoms. Most metals' empty p shells aren't projected on, so their neighbours' counts and shares take in part of that weight.", "The d shell of Sm is wide enough to take in part of the neighbours' states, so its weight in the filled states and at the Fermi level can be too high.", "The remaining notes are on the crystal's structure and ground state.", "Sm is calculated as trivalent, with its 4f electrons held in the core, so their moment and levels are left out. Its PAW file is pslibrary's, regenerated with an added f projector that was set by agreement with VASP.", "r²SCAN can give a metal moments that are too large, or that the real one lacks, and can choose the wrong order.", "r²SCAN's large moments on Mn made several metals' volumes over 5% too large in our tests."], "caution": "The crystal's structure or ground state is in some doubt; see the notes after the results.", "structure": {"cell": {"a": 9.708, "c": 3.717}, "sites": [["Sm", "1a", 0, 0, 0], ["Sm", "1d", "1/3", "2/3", 0.5], ["Mn", "3j", 0.0978, 0.3821, 0], ["Mn", "3j", 0.3929, 0.217, 0], ["Mn", "3k", 0.05, 0.7635, 0.5], ["Mn", "3k", 0.5377, 0.106, 0.5], ["P", "1e", "2/3", "1/3", 0], ["P", "3j", 0.0805, 0.6213, 0], ["P", "3k", 0.2518, 0.0447, 0.5]], "relaxed_in": "r²SCAN", "starting_structure": "a calculated one from the Materials Project"}, "values": {"filled_shells": {"Sm 5d": {"electrons_per_atom": 2.6, "centre_eV": -3.22, "lower_mark_eV": null, "upper_mark_eV": -0.5}, "Mn 3d": {"electrons_per_atom": 5.8, "centre_eV": -2.82, "lower_mark_eV": -5.1, "upper_mark_eV": -0.8}, "P 3p": {"electrons_per_atom": 4.0, "centre_eV": -4.71, "lower_mark_eV": -6.6, "upper_mark_eV": -1.7}}, "states_at_the_fermi_level_per_eV_per_atom": 0.51, "mean_states_per_eV_per_atom_in_ranges_from_the_fermi_level": {"−1.5 to 0 eV": 0.61, "−0.3 to 0 eV": 0.51, "0 to 0.3 eV": 0.54, "0 to 1.5 eV": 0.64}, "shares_at_the_fermi_level_percent": {"Mn 3d": 73, "Sm 5d": 9, "P 3p": 6, "the rest": 12}, "states_at_the_fermi_level_per_eV_per_atom_of_its_element": {"Sm 5d": 0.48, "Mn 3d": 0.65, "P 3p": 0.093}}, "ground_state": {"method": "r²SCAN", "program": "our DFT code", "energy_above_hull_meV_per_atom": 0, "magnetic_order_without_4f_moments": "antiferromagnetic"}, "notes_on_the_results": {"notes": ["Part of Sm 5d lies far down, among the s bands, which pull its lower mark down to −9.2 eV, so that isn't given as a value.", "Within 1.5 eV of the Fermi level the density of states, per eV and atom and averaged over about 0.1 eV, is highest (0.91) at the upper end of that range. Within 1.5 eV of the Fermi level it is lowest (0.44) at −0.35 eV.", "The remaining notes are on the crystal's structure and ground state.", "A non-collinear magnetic order, of which none was calculated, is likely to be lower.", "In its magnetic order, a distortion strains the crystal by up to 0.2% and shifts atoms by up to 0.04 Å, which is averaged out in the structure that is given."]}, "run_times": {"this_property": ["Our DFT code, r²SCAN single point with density of states (42 atoms, 120 k-points, 504-point k-mesh for the density of states, spin-polarised): 21 min on 16 vCPUs (AMD EPYC)."]}}